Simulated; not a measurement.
{"formula": "MnCu8Zn6", "space_group": "R-3", "property": "electric field gradients and quadrupole couplings", "method": {"name": "r²SCAN", "program": "dft", "known_error": "In our tests on 74 crystals, none a known magnet or with a U, 83 quadrupole couplings lay typically 10% from the measured ones, but small ones can be far off, and in four salts with nearly degenerate d orbitals Fe's Mössbauer splittings were mostly 1.6 to 3 times too large."}, "notes": ["The gradients are for atoms at rest. Vzz is the tensor's principal value of largest size. A coupling is the size of eQVzz/h, for the isotope's tabulated quadrupole moment Q (Stone, IAEA, INDC(NDS)-0833, 2021). A site's number counts its element's sites in the structure's order.", "The gradients are those of the magnetic state, whose order, uneven filling of the orbitals or slight distortion can give a site a gradient or an asymmetry that the structure's symmetry forbids. Where it makes a site's atoms differ, the largest is given. An NQR line leaves out the hyperfine field of that order, which would split it.", "The remaining notes are on the crystal's structure and ground state.", "r²SCAN can give a metal moments that are too large, or that the real one lacks, and can choose the wrong order."], "caution": "Some of these results are doubtful; see the notes after them.", "structure": {"cell": {"a": 6.438, "c": 15.952}, "sites": [["Mn", "3a", 0, 0, 0], ["Cu", "6c", 0, 0, 0.4199], ["Cu", "18f", 0.0509, 0.2566, 0.1319], ["Zn", "18f", 0.0063, 0.7673, 0.7151]], "relaxed_in": "r²SCAN", "starting_structure": "a calculated one from the Alexandria database"}, "values": {"sites": {"Mn": {"Vzz_1e21_V_per_m2": -4.39, "asymmetry": 0.0, "isotope": "55Mn", "quadrupole_coupling_size_MHz": 35.0, "highest_NQR_line_MHz": 10.5}, "Cu1": {"Vzz_1e21_V_per_m2": -0.24, "asymmetry": 0.0, "Vzz_axis": "along c (towards a neighbouring Cu)", "isotope": "63Cu", "quadrupole_coupling_size_MHz": 1.27, "highest_NQR_line_MHz": 0.636}, "Cu2": {"Vzz_1e21_V_per_m2": 2.34, "asymmetry": 0.34, "Vzz_axis": "at 63° to its shortest bond (to Cu)", "isotope": "63Cu", "quadrupole_coupling_size_MHz": 12.5, "highest_NQR_line_MHz": 6.35}, "Zn": {"Vzz_1e21_V_per_m2": -3.45, "asymmetry": 0.81, "isotope": "67Zn", "quadrupole_coupling_size_MHz": 10.2, "highest_NQR_line_MHz": 2.78}}}, "ground_state": {"method": "r²SCAN", "program": "dft", "energy_above_hull_meV_per_atom": 80, "magnetic_order": "ferromagnetic", "kind_of_order_is_decided_in_this_method": false}, "notes_on_the_results": {"notes": ["At Cu1, a coarser mesh of k-points changes the gradient by 8%.", "By Löwdin's projections, Cu1's d orbitals hold 9.82 electrons, and dxy + dx²−y² − (dxz + dyz)/2 − dz² is +0.01, with z along the axis of Vzz; Cu2's d orbitals hold 9.80 electrons, and dxy + dx²−y² − (dxz + dyz)/2 − dz² is −0.01, with z along the axis of Vzz. These counts move charge from anions to cations, so they compare only between sites with like neighbours, and to about 0.03 electron. A positive imbalance makes Vzz more positive, but uneven p orbitals, which aren't counted, often outweigh it.", "At Mn and Zn, a coarser mesh of k-points may change the gradient by up to a quarter, or by 0.04 × 10²¹ V/m² where it is small.", "Where the asymmetry is near 1, Vzz's sign and axis say little.", "The remaining notes are on the crystal's structure and ground state.", "The magnetic order is undecided, since the lowest states are too close to rank with confidence."]}, "run_times": {"this_property": ["r²SCAN single point with electric field gradients, 2 runs (15 atoms, spin-polarised): 59 s (8×8×8 k-mesh) and 2.0 min (10×10×10 k-mesh) on 16 vCPUs (Intel Xeon).", "r²SCAN single point (15 atoms, 8×8×8 k-mesh, spin-polarised): 2.2 min on 16 vCPUs (Intel Xeon).", "Together these used 82 vCPU-minutes."]}}